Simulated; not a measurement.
{"formula": "Li2PdO2", "space_group": "Immm", "property": "point defect", "of": {"defect": "N on O's site"}, "method": {"name": "HSE06 supercell at one k-point, with the atoms held where r²SCAN left them after a search in PBEsol, and corrected for its size", "program": "VASP 6.6.1, with our DFT code for the band gap and the permittivities, and pydefect 0.10.1 for the correction"}, "notes": ["Charges from +1 to −1 were calculated, in a supercell of 80 atoms whose images lie 9.6 Å apart. There, at one mean-value k-point, away from Γ, VASP relaxed eight defect structures with PBEsol, and then, with r²SCAN, the best at each charge that the defect held. A relaxation stops, often at its first step in the second functional, once it is predicted to gain under 4 meV more in the first or 8 meV in the second, and that gain is counted. One that runs out of steps may have up to 50 meV left. The size correction (after Kumagai and Oba) uses a static permittivity of 5.7 to 14.4 by axis.", "Only the nearest neighbours are listed, so longer bonds may be left out.", "The remaining notes are on the crystal's structure and ground state.", "In our tests on compounds of Rh, Ir, Pd, Pt or Au with oxygen or a halogen, the gap in r²SCAN was typically 30 to 50% narrower than HSE06's, which may itself be too wide."], "caution": "Some of these results are doubtful; see the notes after them.", "structure": {"cell": {"a": 2.991, "b": 3.743, "c": 9.203}, "sites": [["Li", "4i", 0, 0, 0.2992], ["Pd", "2a", 0, 0, 0], ["O", "4j", 0.5, 0, 0.1509]], "relaxed_in": "r²SCAN", "starting_structure": "a measured one from the Crystallography Open Database"}, "values": {"host_band_gap_eV": 3.2, "stable_charges": [1, 0, -1], "transition_levels": [{"charges": "+1/0", "above_valence_band_eV": 0.03, "below_conduction_band_eV": 3.17}, {"charges": "0/-1", "above_valence_band_eV": 2.08, "below_conduction_band_eV": 1.11}]}, "ground_state": {"method": "r²SCAN", "program": "our DFT code", "energy_above_hull_meV_per_atom": 0, "magnetic_order": "none"}, "notes_on_the_results": {"notes": ["VASP then ran HSE06 on four of the defect's structures and on the perfect cell, with the atoms held. Those are the states that were stable in r²SCAN or might become so, and the hybrid hasn't tested any other charge. The valence-band top is the perfect cell's highest level, moved by r²SCAN's step from its k-point to the true top, and the gap of 3.2 eV is HSE06's by our DFT code.", "As the Fermi level rises through the gap, the defect's charge goes from +1 to 0, then −1. (+1/0) lies 0.03 eV above the valence-band top and 3.17 eV below the conduction-band bottom. (0/−1) lies 2.08 eV above the valence-band top and 1.11 eV below the conduction-band bottom.", "Counting from the valence-band top, the study from r²SCAN's energies, in the same gap, has (+1/0) at 0.66 eV; (0/−1) at 2.16 eV.", "At a charge of −1, it has 2 Pd at 1.98 Å and 4 Li at 1.98 to 2.01 Å, where O had 4 Li at 1.93 to 2.02 Å and 2 Pd at 2.04 Å. At a charge of 0, with one unpaired electron and 55% of the atoms' spin on one N, it has 2 Pd at 1.93 Å and 4 Li at 2.03 to 2.13 Å, where O had 4 Li at 1.93 to 2.02 Å and 2 Pd at 2.04 Å. At a charge of +1, it has 2 Pd at 1.90 Å and 4 Li at 2.07 to 2.18 Å, where O had 4 Li at 1.93 to 2.02 Å and 2 Pd at 2.04 Å.", "At a charge of +1, HSE06 leaves a force of 0.9 eV/Å, net of any in the perfect cell, on an atom, so that state might gain up to some tenths of an eV by relaxing.", "The level (+1/0) lies so near the valence-band top that the charge +1 may not be stable. In such a compound of Pd, HSE06's gap may be too wide as well as too narrow, and the levels' depths err with it."], "on_the_method": {"known_error": "Only two deep acceptors' levels were checked, which were 0.06 and 0.13 eV deeper than measured."}}, "run_times": {"this_property": ["Our DFT code, r²SCAN single point (5 atoms, 200 k-points): 5 s on 4 vCPUs (AMD EPYC).", "Our DFT code, HSE06 single point with band energies (5 atoms, 243 k-points, bands at 6 k-points): 20 s on 16 vCPUs (AMD EPYC).", "Our DFT code, r²SCAN single point with band energies (5 atoms, 384 k-points, bands at 4 k-points): 7 s on 4 vCPUs (AMD EPYC).", "Our DFT code, r²SCAN DFPT Γ-point phonons, permittivity and Born charges with their ground state (5 atoms, 320 k-points, further k-points of its own for the field's response): 16 s on 16 vCPUs (AMD EPYC).", "pydefect, finite-size charge corrections, 17 runs: 2 to 6 s each on 4 vCPUs (AMD EPYC), summing to 51 s.", "Its runs, timed or not, include those on the perfect crystal, and the semilocal search for the defect's structures."]}}